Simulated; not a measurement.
{"formula": "C7H9AgF4O4S2", "space_group": "P-1", "property": "Bader charges", "method": {"name": "r²SCAN+rVV10, with Bader's analysis of the density", "program": "our DFT code", "known_error": "In our tests on over 100 crystals, our DFT code's and VASP's mean charges of an element differed by 0.01 e in the median, and by about 0.3 e at most, in perchlorates, where our DFT code's match a calculation with all the electrons."}, "notes": ["Sites are numbered by element in the order of the structure's list, and are given only where an element's atoms differ by 0.05 e or more.", "A Bader charge is not an oxidation state: in a salt it's usually smaller, and in an alloy it also counts how the atoms share the space.", "Our own script averages the atoms' charges, and gives any maximum of the density on a bond between two like atoms of a non-metal or metalloid to those atoms.", "The remaining notes are on the crystal's structure and ground state.", "r²SCAN+rVV10 puts Cu's and Ag's filled d levels too high, so such a compound's gap is typically 0.6 to 1.1 eV too narrow, and can close."], "structure": {"cell": {"a": 6.565, "b": 8.11, "c": 10.845, "alpha": 88.03, "beta": 83.77, "gamma": 84.88}, "sites": [["Ag", "2i", 0.1863, 0.4655, 0.0636], ["H", "2i", 0.0152, 0.1515, 0.3966], ["H", "2i", 0.0438, 0.3682, 0.3722], ["H", "2i", 0.0716, 0.6933, 0.3255], ["H", "2i", 0.0935, 0.8772, 0.0471], ["H", "2i", 0.2594, 0.2205, 0.3408], ["H", "2i", 0.2659, 0.6048, 0.7482], ["H", "2i", 0.3036, 0.8196, 0.745], ["H", "2i", 0.302, 0.981, 0.9671], ["H", "2i", 0.3376, 0.865, 0.1064], ["C", "2i", 0.0939, 0.2442, 0.3394], ["C", "2i", 0.2231, 0.2593, 0.7887], ["C", "2i", 0.2324, 0.7197, 0.7983], ["C", "2i", 0.259, 0.8726, 0.0228], ["C", "2i", 0.3439, 0.1738, 0.6731], ["C", "2i", 0.358, 0.6445, 0.3486], ["C", "2i", 0.4667, 0.2935, 0.5864], ["O", "2i", 0.0561, 0.3407, 0.7689], ["O", "2i", 0.1811, 0.7221, 0.3831], ["O", "2i", 0.303, 0.2424, 0.8862], ["O", "2i", 0.3991, 0.539, 0.2707], ["S", "2i", 0.0431, 0.2275, 0.1802], ["S", "2i", 0.3502, 0.6866, 0.9402], ["F", "2i", 0.2132, 0.104, 0.6056], ["F", "2i", 0.3338, 0.4236, 0.5565], ["F", "2i", 0.4615, 0.7849, 0.5195], ["F", "2i", 0.482, 0.0504, 0.7083]], "relaxed_in": "r²SCAN+rVV10", "starting_structure": "a measured one from the Crystallography Open Database"}, "values": {"mean_charges_e": {"Ag": 0.52, "H": 0.16, "C": 0.79, "O": -1.24, "S": 0.07, "F": -0.67}, "charges_of_unlike_sites_e": {"H1": 0.09, "H2": 0.07, "H3": 0.67, "H4": 0.07, "H5": 0.09, "H6": 0.13, "H7": 0.1, "H8": 0.1, "H9": 0.1, "C1": -0.13, "C2": 1.83, "C3": -0.21, "C4": -0.16, "C5": 1.19, "C6": 1.79, "C7": 1.23}, "mean_basin_volumes_Å3": {"Ag": 19.9, "H": 5.5, "C": 6.9, "O": 16.0, "S": 21.5, "F": 14.6}}, "ground_state": {"method": "r²SCAN+rVV10", "program": "our DFT code", "energy_above_hull_meV_per_atom": 245, "magnetic_order": "none"}, "notes_on_the_results": {"notes": ["The remaining notes are on the crystal's structure and ground state.", "Its volume ends 5% smaller than in the measured structure from which it began. The calculation leaves out thermal and zero-point expansion."]}, "run_times": {"this_property": ["Our DFT code, r²SCAN+rVV10 single point with Bader charges (54 atoms, 72 k-points): 39 s on 16 vCPUs (AMD EPYC)."]}}